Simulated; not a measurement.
{"formula": "NiPt3Cu2", "space_group": "P4/mmm", "property": "magnetic ground state among collinear orders", "method": {"name": "r²SCAN", "program": "dft", "known_error": "On metals of V to Ni other than oxides and halides in our tests, it told rightly whether a magnet has a net moment or is an antiferromagnet in 82 of 96, made strong magnets' net moments 14% too large on average, and gave moments to 13 of 22 that have no magnetic order. Its competing phases and elements may have used any of our builds. Put on one zero, their energies agreed within 0.13 meV per atom in nine of ten, but about one magnetic run in fifty ended in another state."}, "notes": ["The moments are spins alone, and a site's is that within a sphere whose radius is about 0.4 of its atom's shortest bond.", "A label such as Pt1 counts that element's sites, in the structure's order.", "The values with spin–orbit coupling rest on a further run, with no atom moved and the spins started along c. All the others leave it out.", "Plain r²SCAN's moments in the antiferromagnetic metals that we tested were about right where the measured ones are large, but 1 to 2 μB too high where those are about 2 μB or less. Plain r²SCAN also gives moments, small or large, to many metals that have no magnetic order."], "caution": "Some of these results are doubtful; see the notes after them.", "values": {"magnetic_order": "antiferromagnetic", "kind_of_order_is_decided_in_this_method": false, "net_moment_μB_per_formula_unit": 0.0, "site_moments_μB": {"Ni": [1.08, -1.08], "Pt1": [0.05, -0.05, 0.0], "Pt2": [0.28, -0.28], "Cu": [0.04, -0.04]}, "with_spin_orbit": {"sizes_of_spin_moments_μB": {"Ni": 1.06, "Pt": {"from": 0.0, "to": 0.28}}}, "without_it_on_the_same_k_points": {"sizes_of_spin_moments_μB": {"Ni": 1.09, "Pt": {"from": 0.0, "to": 0.29}}}, "list_of_orders": [{"order": "parallel spins", "energy_meV_per_magnetic_atom": 0}, {"order": "the ground state's order (spins opposed in none of the Ni–Ni pairs at 2.74 Å and half at 10.67 Å)", "energy_meV_per_magnetic_atom": 3.4}, {"order": "spins opposed in none of the Ni–Ni pairs at 2.74 Å and all at 10.67 Å", "energy_meV_per_magnetic_atom": 16.0}, {"order": "spins opposed in all of the Ni–Ni pairs at 2.74 Å and none at 10.67 Å", "energy_meV_per_magnetic_atom": 27}]}, "structure": {"cell": {"a": 2.742, "c": 10.671}, "sites": [["Ni", "1a", 0, 0, 0], ["Pt", "1d", 0.5, 0.5, 0.5], ["Pt", "2h", 0.5, 0.5, 0.1624], ["Cu", "2g", 0, 0, 0.3324]], "relaxed_in": "r²SCAN", "starting_structure": "a calculated one from the Alexandria database"}, "ground_state": {"method": "r²SCAN", "program": "dft", "energy_above_hull_meV_per_atom": 12}, "notes_on_the_results": {"notes": ["By their coarse meshes of k-points, the list's energies can be several meV off.", "The magnetic order is undecided, since the lowest states are too close to rank with confidence. One of them has a net moment of 1.8 μB per formula unit, and the values are for another. Spins are parallel out to 9.88 Å, and opposed in half of the Ni–Ni pairs at 10.67 Å and in none at 10.97 Å. The spins form (001) layers 10.7 Å apart, two up and two down.", "This is the lowest state found from 11 collinear starts. The list's distances and energies, per Ni, are from rougher runs with fewer k-points, on the structure relaxed from parallel spins. With the full k-points, and relaxed only where that promised a gain, this state lies 2.4 meV per Ni below parallel spins. Relaxing this order promised next to no gain, so its structure is the one to which the parallel start relaxed. The list leaves out further states, from +78 up."]}}